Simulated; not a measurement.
{"formula": "ZrO2", "space_group": "P4_2/nmc", "property": "relaxed structure and formation energy", "method": {"name": "r²SCAN", "program": "dft", "known_error": "On oxides and halides in our tests, it missed measured formation enthalpies by 0.07 eV per atom and volumes by 1% on average. Its competing phases and elements may have used one too. Put on one zero, their energies agreed within 0.13 meV per atom in nine of ten, but about one magnetic run in fifty ended in another state."}, "notes": ["A learned potential took the relaxation's first steps, and DFT finished it. No distortion of lower symmetry was looked for, except any that an order of spins or orbitals brings, so the crystal may be unstable against one.", "The hull is built from a list of measured and predicted phases of these elements, in the same method. Most of those were relaxed by a learned potential and then loosely by DFT, which in a few left the potential's cell as it was.", "In our tests the cohesive energies of 22 transition metals missed by 0.4 eV per atom on average, and a compound carries its elements' errors in proportion.", "The formation energy is relative to ω-Zr (lower in r²SCAN than its usual form) and O₂ molecules.", "The gap in r²SCAN is typically 20 to 30% too narrow, by our tests."], "caution": "Some of these results are doubtful; see the notes after them.", "structure": {"origin_choice": 2, "cell": {"a": 3.601, "c": 5.228}, "sites": [["Zr", "2a", 0.75, 0.25, 0.75], ["O", "4d", 0.25, 0.25, 0.0532]], "relaxed_in": "r²SCAN", "before_relaxation": {"source": "a calculated one from the Materials Project", "space_group": "P4_2/nmc", "origin_choice": 2, "cell": {"a": 3.6, "c": 5.225}, "sites": [["Zr", "2a", 0.75, 0.25, 0.75], ["O", "4d", 0.25, 0.25, 0.0518]]}}, "values": {"formation_energy_eV_per_atom": -3.715, "energy_above_hull_meV_per_atom": 27, "cohesive_energy_eV_per_atom": 7.51, "band_gap_eV": 4.6, "gap_is_direct": false, "least_direct_gap_eV": 4.71, "density_g_per_cm3": 6.03, "volume_Å3_per_atom": 11.3, "magnetic_order": "none", "dimensions_of_bonding": 3, "is_polar": false, "nearest_neighbours_Å": {"Zr–O": 2.07}, "neighbours": {"Zr": "8 O (4 at 2.07 and 4 at 2.40 Å) [distorted ZrO₈ cube]", "O": "4 Zr (2 at 2.07 and 2 at 2.40 Å, the nearest two 121° apart)"}, "shortest_distances_of_other_pairs_Å": {"Zr–Zr": 3.6}, "lowest_mixture_of_other_formulas": [{"formula": "Zr7O13", "space_group": "P-1", "share_of_atoms": 0.952, "formation_energy_eV_per_atom": -3.545, "structure_is_by_analogy": true}, {"formula": "O2", "space_group": "C2/m", "share_of_atoms": 0.048, "formation_energy_eV_per_atom": -0.028, "structure_is_from": "the Materials Project"}], "energy_above_that_mixture_meV_per_atom": -338}, "measured": ["Measured: band gap 5.8 eV (tetragonal).", "Measured on ZrO2 (monoclinic, P21/c): cohesive energy 7.562 eV per atom (0 K).", "Measured on ZrO2 (monoclinic, P21/c): cohesive energy 7.63 eV per atom (atomization enthalpy at 298 K, thermochemical cycle).", "Measured: density 5.86 g/cm³ (tetragonal).", "Measured: density 6.1 g/cm³ (tetragonal).", "Measured: density 6.1 g/cm³ (tetragonal, theoretical density).", "Measured on ZrO2 (monoclinic, P21/c): formation enthalpy -3.7824 eV/atom (298 K).", "Measured on ZrO2 (baddeleyite, P21/c): formation enthalpy -1100.6 kJ/mol.", "Measured on ZrO2 (monoclinic, P21/c): formation enthalpy -258.5 kcal/mol (298 K).", "Measured on ZrO2 (tetragonal, P42/nmc): smallest direct gap 5.87 eV (film, nanostructure, 5 nm layers in Al2O3 nanolaminate, Al2O3 absorption subtracted, optical transmission and reflection).", "Measured: volume 11.13 Å³/atom (diffraction)."], "notes_on_the_results": {"notes": ["Through its 8 O, Zr shares edges with 12 Zr.", "The crystal lies 27 meV per atom above another structure of this formula, a measured one (COD 2300296) in space group P2_1/c. That structure has a formation energy of −3.742 eV per atom and 11.8 Å³ per atom, and is listed with 12 atoms in its primitive cell. On its own mesh of k-points, that structure's gap is 4.2 eV in r²SCAN.", "No moments survive from a start with parallel spins.", "The band gap is indirect, from a point near k = (0.23, 0.23, 0) to Γ. The least direct gap lies at Γ. Here k is in the reciprocal axes of the conventional cell."]}, "run_times": {"relaxation_and_ground_state": ["r²SCAN single point, 2 runs (6 atoms): 4 s (500 k-points) and 5 s (150 k-points, spin-polarised) on 4 vCPUs.", "r²SCAN relaxation (6 atoms, 150 k-points, 5 steps): 6 s on 4 vCPUs (Intel Xeon 6975P-C).", "r²SCAN single point with band energies, 2 runs (6 atoms, 150 k-points): 4 s (bands at 10 k-points) and 5 s (bands at 98 k-points) on 4 vCPUs.", "Together these used 96 vCPU-seconds."]}}